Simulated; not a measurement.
{"formula": "Cu3Si", "space_group": "Cmmm", "property": "orbital make-up of the electronic states", "method": {"name": "r²SCAN, with Löwdin's projections of the states", "program": "our DFT code", "known_error": "In our tests on 61 crystals, our DFT code and VASP agreed within 0.05 eV on a centre and 1 point on a share nine times in ten, but another choice of orbitals often changes a share by 10 to 60% of itself, and typically moves a centre by 0.1 eV, or by 0.3 for an early metal's d and 0.7 for a metal's p."}, "notes": ["Our DFT code projects the states on free atoms' orbitals, made orthogonal by Löwdin's method, and our own script averages over energy, so counts and shares are approximate.", "A shell's centre is the mean energy of the middle 80% of its filled states, over all its element's atoms, and its marks are the means around their 10% and 90% points. Its count includes its share of the bonds, so a formally empty shell has one too.", "Energies are from the Fermi level, and states are counted down to −12 eV, or −17 for Si 3p. A shell may have gaps between its marks, so its centre is a mean and needn't be a level. Weight in a distant band can pull a mark far out, and the centre too.", "Densities of states are of both spins, and are converged to about 5%, except beside narrow peaks and in dips. Those at the Fermi level are averaged over about 0.1 eV, so beside a steep edge they take in its tail."], "caution": "Some of these results are doubtful; see the notes after them.", "values": {"filled_shells": {"Cu 3d": {"electrons_per_atom": 9.7, "centre_eV": -3.74, "lower_mark_eV": -5.3, "upper_mark_eV": -2.4}, "Si 3p": {"electrons_per_atom": 3.2, "centre_eV": -5.08, "lower_mark_eV": -8.9, "upper_mark_eV": -1.1}}, "states_at_the_fermi_level_per_eV_per_atom": 0.27, "mean_states_per_eV_per_atom_in_ranges_from_the_fermi_level": {"−1.5 to 0 eV": 0.31, "−0.3 to 0 eV": 0.27, "0 to 0.3 eV": 0.29, "0 to 1.5 eV": 0.27}, "shares_at_the_fermi_level_percent": {"Si 3p": 27, "Cu 3d": 23, "the rest": 49}, "states_at_the_fermi_level_per_eV_per_atom_of_its_element": {"Cu 3d": 0.085, "Si 3p": 0.3}}, "structure": {"cell": {"a": 5.036, "b": 7.008, "c": 2.648}, "sites": [["Cu", "2a", 0, 0, 0], ["Cu", "4f", 0.25, 0.25, 0.5], ["Si", "2b", 0.5, 0, 0]], "relaxed_in": "r²SCAN", "starting_structure": "a calculated one from the Alexandria database"}, "ground_state": {"method": "r²SCAN", "program": "our DFT code", "energy_above_hull_meV_per_atom": 92, "magnetic_order": "none"}, "notes_on_the_results": {"notes": ["Within 1.5 eV of the Fermi level the density of states, per eV and atom and averaged over about 0.1 eV, is highest (0.42) at the lower end of that range. Within 1.5 eV of the Fermi level it is lowest (0.23) at +1.00 eV.", "The rest of the states lies in shells that aren't named, such as most elements' outer s, or in no orbital, as between the atoms. At the Fermi level it is so large that the named shells are a poor description. Most metals' empty p shells aren't projected on, so their neighbours' counts and shares take in part of that weight.", "The remaining notes are on the crystal's structure and ground state.", "Another structure of this formula, one built by analogy in space group Pmmn, lies 80 meV per atom below the crystal."]}, "run_times": {"this_property": ["Our DFT code, r²SCAN single point with density of states (4 atoms, 1,053 k-points, 6,400-point k-mesh for the density of states): 36 s on 4 vCPUs (AMD EPYC)."]}}